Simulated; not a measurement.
{"film": "amorphous In–Zn oxide (In:Zn = 1:3)", "defect": "one H in an oxygen vacancy", "method": "Plane-wave PAW DFT in VASP 6.6.1, with the potentials In_d, Ga_d_GW, Zn, O and H, at 450 eV, in a periodic amorphous cell of about 72 metal atoms, made self-consistent at the one k-point (¼, ¼, ¼). Each run begins with a rough one in PBEsol, which in a charged cell gives a BRMIX warning, as it starts from neutral atoms. Every run is a single point at a structure that r²SCAN relaxed in our DFT code, in a cell that a learned potential had quenched. A defect's structure is a minimum from a search about one site. It needn't be the lowest there, nor its charge the stable one. The cell has one defect for about 100 O, and a uniform background cancels any charge. Its O are matched to the perfect film's by the least movement, which also names any vacant site, and a distance from the defect is from the nearest of that site and its H. r²SCAN and LAK are meta-GGAs, and HSE06 is a screened hybrid. A shift is a core electron's binding energy, as XPS sees it, less its element's mean in the perfect cell. An initial-state shift has no hole, and is that of the depth of r²SCAN's 1s level, for the metals too. A shift with the hole comes from the cost in total energy of taking an electron from one atom's O 1s, In 3d, Ga 2p or Zn 2p shell and out of the cell, while the valence electrons relax, without spin, and the atoms and the other core electrons are held. That cost less the 1s level's depth is set against its mean over eight O, or two atoms of that metal, drawn at random from the perfect cell, and the difference is added to the initial-state shift. A defect's cell is aligned with the perfect one on the levels of the half of the atoms that lie furthest from the defect. The atoms described are any hydroxyl's O, the nearest metal to any H on metal and, where electrons are trapped, the nearby metal or pair of metals whose spheres gain most s electrons in r²SCAN. Beside an H, those must also match the metals that hold the electrons in our DFT code. If that leaves no O or no metal, the most changed one is added, which is that within 4 Å whose 1s level the defect moves most, up or down. In, Ga and Zn count as bonded to O within 2.65, 2.35 and 2.5 Å, and to H within 2.45, 2.2 and 2.25, and H to O within 1.3.", "film's_making": "The film is modelled by 7 cubic, periodic and stoichiometric cells of 153 atoms, with no surface and no hydrogen of their own. A learned potential cooled each from a melt, at 30 K/ps from 1,900 to 700 K, at no pressure. Most compositions were cooled more slowly, but those like this one then tend to crystallise. 3 more of this film's cells were dropped for beginning to crystallise. r²SCAN relaxed the cells to zero pressure, though a cube keeps a shear stress of about 1 GPa, and aged them: it put a vacancy (neutral, and +2) or a proton at each O, or a hydride beside each metal atom, relaxed, undid that and relaxed again, and kept any form that was over 0.04 eV lower with no O–O or metal–metal bond. A wider search can still find lower ones. A sputtered or ALD film isn't made so, and its structure may differ.", "known_errors": "An initial-state shift can have the wrong sign beside a defect: in our first 450 or so defects, r²SCAN's hole added 0.4 to 1.0 eV at a hydroxyl, and took 0.3 to 1.0 eV from a metal with trapped electrons, 0.2 ± 0.1 from a hydride's metal and 0.1 ± 0.2 from an O beside a vacancy. Beside a charged defect that was alone, with no free carriers, the shifts would be roughly 0.2 eV higher for each positive charge and lower for each negative one, which can be 100% of them, and that isn't added. The few drawn atoms leave the zero of the shifts with a hole unsure by about 0.04 eV, or 8% of a shift of 0.5 eV. In five defects' cells, a cutoff of 600 eV or four k-points moved r²SCAN's shifts by at most 0.01 eV, or 2% of their mean size. Between gases, such shifts were within about 5% of those of PySCF with all electrons, though each metal had only two or three gases. No larger cell was tried, and no second code has repeated a film.", "lab_check": "Against hydroxyls' measured O 1s shifts in eight crystalline hydroxides and oxyhydroxides, r²SCAN's were 14% (0.16 eV) off on average, mostly too small, which passes our bar of 25%. LAK's and HSE06's were 12% off. In amorphous InGaZnO₄, ZnGa₂O₄ and ZnAl₂O₄, seven separations of O 1s from a metal's line, less the same in that metal's own oxide, were 92% (0.23 eV) off in r²SCAN, which misses that bar, though the sources themselves scatter by 0.1 to 0.3 eV. The shifts of metal–metal bonds in GaSe and InSe had the right sign and were 33% too small, but are too few for a test. No shift at a vacancy or a hydride was checked.", "series": "XPS shifts: single H atoms in oxygen vacancies in amorphous In–Zn oxide (In:Zn = 1:3)", "cell": {"name": "cell 4, site 120", "atoms_with_no_defect": "In18 Zn54 O81", "side_Å": 12.36, "film's_density_g/cm³": 6.03}, "charge": "−1", "hydrogen_is": "H on metal", "metals_about_the_vacant_site_in_the_perfect_film": "In2Zn2", "atoms_within_4_Å_of_the_defect_or_described_below,_by_their_numbers_in_this_cell,_xyz_in_Å": "the vacant site: -0.53 0.77 -0.40; H 152: 0.00 0.00 0.00; Zn 38: -1.19 -0.75 0.85; Zn 71: -1.46 2.46 -0.36; In 6: -1.06 0.62 -2.25; In 0: 1.85 0.49 -0.78; O 118: 1.85 -1.63 -0.40; O 151: 1.87 1.27 1.24; Zn 30: 0.14 1.41 2.18; Zn 67: 0.14 -2.58 -0.97; O 75: -0.52 3.09 1.20; O 74: -0.88 -0.12 2.69; O 94: -1.24 -1.64 -2.00; O 76: 1.11 0.71 -2.77; O 142: -0.88 -2.72 0.71; O 136: -3.07 -0.63 0.39; O 114: 1.62 3.00 -1.08; O 112: -3.39 0.37 -2.10; Zn 61: 2.10 -2.11 1.61; Zn 65: -3.91 1.10 -0.21; Zn 22: -0.05 3.68 -2.14; Zn 56: 1.53 3.24 0.79; O 140: -1.42 2.73 -3.31; O 86: -3.34 3.02 -0.93; In 3: -3.30 -1.66 -1.47; Zn 33: -0.91 -2.03 3.25", "about_this_form": ["A wider search in r²SCAN has since found a lower form at this site and charge.", "In r²SCAN this form's highest filled level lies over the conduction edge or within 0.3 eV of it, so in a larger cell the band may take its electrons.", "Its H is bonded as at charge +1, and metals nearby trap the two further electrons. Except in Ga-rich films with no In, such forms nearly always lie over their site's form at +1 in HSE06, even with the Fermi level at the conduction edge."], "atoms": [{"line": "O 1s of atom 140", "is": "the most changed O within 4 Å", "neighbours_(and_how_many_O_each_metal_has)": "Zn at 2.05 Å (4 O), In at 2.07 Å (5 O), In at 2.15 Å (5 O), In at 2.39 Å (5 O)", "from_the_defect_Å": 3.62, "in_the_perfect_film": "Zn at 2.04 Å (4 O), In at 2.15 Å (5 O), In at 2.18 Å (5 O), In at 2.26 Å (6 O)", "moved_from_there_Å": 0.27, "initial-state_shift_in_r²SCAN_eV": 0.25, "of_which_the_change_from_the_perfect_film_eV": -0.45, "shift_with_the_hole_eV": {"r²SCAN": -0.01, "LAK": -0.01, "HSE06": -0.02}}, {"line": "Zn 2p of atom 38", "is": "the nearest metal to an H on metal", "neighbours": "O at 1.94, 1.98 and 2.00 Å; H at 1.64 Å; nearest metal Zn at 2.74 Å", "from_the_defect_Å": 1.64, "in_the_perfect_film": "O at 1.96, 1.96, 2.01 and 2.02 Å; nearest metal Zn at 2.76 Å", "moved_from_there_Å": 0.16, "initial-state_shift_in_r²SCAN_eV": 0.32, "of_which_the_change_from_the_perfect_film_eV": 0.35, "shift_with_the_hole_eV": {"r²SCAN": -0.21, "LAK": -0.26, "HSE06": -0.26}}, {"line": "In 3d of atom 6", "is": "a metal with a share of the trapped electrons", "neighbours": "O at 2.19, 2.23, 2.28, 2.35 and 2.39 Å; nearest metal Zn at 2.67 Å", "from_the_defect_Å": 1.93, "in_the_perfect_film": "O at 2.12, 2.13, 2.17, 2.18, 2.22 and 2.26 Å; nearest metal Zn at 3.10 Å", "moved_from_there_Å": 0.29, "s_electrons_gained_in_r²SCAN": 0.12, "initial-state_shift_in_r²SCAN_eV": 0.22, "of_which_the_change_from_the_perfect_film_eV": 0.28, "shift_with_the_hole_eV": {"r²SCAN": -0.43, "LAK": -0.41, "HSE06": -0.5}}, {"line": "Zn 2p of atom 71", "is": "a metal with a share of the trapped electrons", "neighbours": "O at 1.93 and 2.05 Å; nearest metal Zn at 2.58 Å", "from_the_defect_Å": 1.93, "in_the_perfect_film": "O at 1.88, 1.91 and 1.99 Å; nearest metal Zn at 2.81 Å", "moved_from_there_Å": 0.28, "s_electrons_gained_in_r²SCAN": 0.1, "initial-state_shift_in_r²SCAN_eV": 1.18, "of_which_the_change_from_the_perfect_film_eV": -0.03, "shift_with_the_hole_eV": {"r²SCAN": 0.23, "LAK": 0.2, "HSE06": 0.19}}], "other_atoms_within_4_Å": {"columns": "the atom (and its neighbours), its distance from the defect in Å, its initial-state shift in r²SCAN, and the change in that from the perfect film, in eV", "rows": ["In 0 (5 O and 1 H, was 6 O) 2.07 0.10 0.23", "O 118 (InZn3) 2.49 0.25 -0.11", "O 151 (In2Zn2) 2.58 0.06 0.01", "Zn 30 (4 O) 2.60 -0.15 0.11", "Zn 67 (4 O) 2.76 -0.07 -0.04", "O 75 (InZn3) 2.81 0.17 -0.01", "O 74 (Zn4) 2.84 -0.32 -0.02", "O 94 (In2Zn2) 2.86 0.20 -0.09", "O 76 (In3Zn) 2.88 0.05 0.03", "O 142 (Zn4) 2.95 -0.26 -0.10", "O 136 (InZn3) 3.00 -0.27 -0.08", "O 114 (InZn3) 3.17 -0.02 -0.17", "O 112 (In3Zn) 3.35 -0.34 -0.19", "Zn 61 (4 O) 3.39 0.40 0.07", "Zn 65 (5 O) 3.41 -0.27 -0.06", "Zn 22 (4 O) 3.42 0.51 -0.08", "Zn 56 (4 O) 3.43 0.05 -0.04", "O 86 (InZn4, was InZn3) 3.64 0.12 -0.33", "In 3 (5 O) 3.84 0.03 -0.07", "Zn 33 (4 O) 3.94 0.04 0.12"]}, "initial-state_shifts_in_r²SCAN_of_the_cell's_80_O": {"mean_change_from_the_perfect_film_of_the_12_within_4_Å_eV": -0.13, "greatest_eV": {"here": 0.49, "at_the_same_sites_in_the_perfect_film": 0.7}, "number_over_+0.8_eV": {"here": 0, "at_the_same_sites_in_the_perfect_film": 0}}, "rough_addition_to_the_shifts_beside_the_defect_if_it_were_alone,_with_no_background_or_free_carriers,_as_a_point_charge_in_the_film's_calculated_static_permittivity_eV": -0.2, "mean_seconds_for_one_hole_on_16_vCPUs,_with_the_last_two_starting_from_r²SCAN's_orbitals": {"the start in PBEsol": 157, "r²SCAN": 289, "LAK": 470, "HSE06": 1926}, "run_times": ["r²SCAN ground state, with core levels and field gradients, in VASP, 2 runs (153 atoms): 397 to 417 s each on 16 vCPUs (AMD EPYC).", "single points with a core hole in r²SCAN, then LAK, then HSE06, in VASP, 4 runs (153 atoms): 2,492 to 3,455 s each on 16 vCPUs (AMD EPYC).", "LAK ground state, with core levels and field gradients, in VASP (153 atoms): 720 s on 16 vCPUs (AMD EPYC).", "HSE06 ground state, with core levels and field gradients, in VASP (153 atoms): 2,711 s on 16 vCPUs (AMD EPYC)."]}